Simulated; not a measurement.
{"formula": "CsFeI3", "space_group": "C2/c", "property": "magnetic ground state among collinear orders", "method": {"name": "r²SCAN+U+rVV10 (U = 2.5 eV on Fe)", "program": "dft", "known_error": "On oxides and halides with a U in our tests, it told rightly whether a magnet has a net moment or is an antiferromagnet in 158 of 184, missed measured ordered moments by 0.3 μB on average, and gave an order to 10 of 11 that really have none. Its competing phases and elements may have used one too. Put on one zero, their energies agreed within 0.13 meV per atom in nine of ten, but about one magnetic run in fifty ended in another state."}, "notes": ["The moments are spins alone, and a site's is that within a sphere whose radius is about 0.4 of its atom's shortest bond.", "The values with spin–orbit coupling rest on a further run, with no atom moved and the spins started along c. All the others leave it out.", "In our tests on five chlorides and bromides, the gap in r²SCAN with a U was up to 1.5 eV too narrow.", "With spin–orbit coupling a gap in r²SCAN+U+rVV10 is usually too narrow, so it needn't be nearer the real one than the gap without.", "With a U, an order of the d orbitals can distort a crystal far more than it really does."], "caution": "Some of these results are doubtful; see the notes after them.", "structure": {"cell": {"a": 8.067, "b": 14.073, "c": 6.804, "beta": 90.55}, "sites": [["Cs", "4e", 0, 0.3313, 0.25], ["Fe", "4a", 0, 0, 0], ["I", "4e", 0, 0.8356, 0.25], ["I", "8f", 0.246, 0.0809, 0.2618]], "relaxed_in": "r²SCAN+U+rVV10 (U = 2.5 eV on Fe)", "starting_structure": "a calculated one from the Materials Cloud three-dimensional crystals database, as copied in the data set Massive Atomic Diversity"}, "values": {"magnetic_order": "antiferromagnetic", "kind_of_order_is_decided_in_this_method": true, "net_moment_μB_per_formula_unit": 0.0, "site_moments_μB": {"Fe": [3.63, -3.63]}, "with_spin_orbit": {"sizes_of_spin_moments_μB": {"Fe": 3.63}}, "without_it_on_the_same_k_points": {"sizes_of_spin_moments_μB": {"Fe": 3.63}}, "list_of_orders": [{"order": "the ground state's order (spins opposed in all of the Fe–Fe pairs at 3.40 Å, none at 8.07 Å and all at 8.12 Å)", "energy_meV_per_magnetic_atom": -11.6}, {"order": "spins opposed in all of the Fe–Fe pairs at 3.40 Å, all at 8.07 Å and half at 8.12 Å", "energy_meV_per_magnetic_atom": -11.6}, {"order": "spins opposed in all of the Fe–Fe pairs at 3.40 Å, none at 8.07 Å and none at 8.12 Å", "energy_meV_per_magnetic_atom": -10.3}, {"order": "spins opposed in half of the Fe–Fe pairs at 3.40 Å, all at 8.07 Å and half at 8.12 Å", "energy_meV_per_magnetic_atom": -7.5}, {"order": "parallel spins", "energy_meV_per_magnetic_atom": 0}]}, "ground_state": {"method": "r²SCAN+U+rVV10", "program": "dft", "energy_above_hull_meV_per_atom": 0}, "notes_on_the_results": {"notes": ["By their coarse meshes of k-points, the list's energies can be several meV off.", "The crystal's relaxation began in space group P6_3/mmc with 10 atoms in the primitive cell, and didn't keep that symmetry.", "Spins are opposed in all of the Fe–Fe pairs at 3.40 Å. The spins form alternating (011) layers, 3.1 Å apart. In the usual hexagonal axes of the undistorted crystal, they are (102) layers.", "This is the lowest state found from 11 collinear starts. The list's distances and energies, per Fe, are from rougher runs with fewer k-points, on the structure relaxed from parallel spins. With the two compared states relaxed and with the full k-points, this state lies 11.8 meV per Fe below parallel spins. The list leaves out further states, from −7.3 up.", "The electrons with a U may settle in several states, and this is the lowest that a search found in this cell. The orbitals with a U have less symmetry than the starting structure, and the atoms were free to follow. A run that starts from free atoms' orbitals, with high parallel spins, ends instead in another insulating state. That lies 6 meV per atom above the lowest state that a search of the orbitals finds, with both on a starting guess that a learned potential had relaxed and DFT hadn't.", "The ground state's band edges weren't searched for again with spin–orbit coupling, so its gap with that may be too wide."]}}